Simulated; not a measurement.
{"formula": "Ca2Ni3RhGa4", "space_group": "P-4m2", "property": "optical response and colour of a metal", "method": {"name": "r²SCAN", "program": "dft", "known_error": "In our tests on 21 metals, its reflectance near 633 nm missed the measured one by 4 percentage points in the median, but by 19 to 28 in copper, TiN and AuAl₂, and in an earlier test by 38 in VN."}, "notes": ["The spectrum is that of independent particles, without local fields or spin–orbit coupling. The free electrons' damping isn't calculated, but taken as 0.1 eV. The transitions between bands are smeared by 0.1 eV, and their lifetimes, which would smooth peaks and dips, are left out.", "A reflectance is a flat surface's at normal incidence, and the colour is that of its mirror reflection in daylight. They and ε are means over polarisations. The film is free-standing and has that mean ε, and the sunlight is AM1.5G. The sphere is far smaller than the wavelength, and a value for a range is a mean over photon energy.", "The lowest plasmon is taken as the first energy at which ε₁ rises through zero with an ε₂ under 2, or under 5 if that zero is sharp. The strongest peak of energy loss can lie far higher. Over 8 eV ε₁ often grazes zero, so the plasmon can be many eV wide, and another zero could have counted. Its energy hasn't been tested against measurement."], "structure": {"cell": {"a": 4.138, "c": 9.772}, "sites": [["Ca", "2g", 0, 0.5, 0.2478], ["Ni", "1a", 0, 0, 0], ["Ni", "2g", 0, 0.5, 0.6259], ["Rh", "1b", 0.5, 0.5, 0], ["Ga", "1c", 0.5, 0.5, 0.5], ["Ga", "1d", 0, 0, 0.5], ["Ga", "2g", 0, 0.5, 0.8686]], "relaxed_in": "r²SCAN", "starting_structure": "a calculated one from the Alexandria database"}, "values": {"unscreened_plasma_energy_of_free_electrons_eV": 4.37, "least_unscreened_plasma_energy_over_polarisations_eV": 3.71, "polarisation_of_plasmon_and_onset": "across c", "lowest_plasmon_eV": 13.5, "interband_onset_eV": null, "reflectance_percent": {"450 nm": 55, "550 nm": 64, "633 nm": 67, "650 nm": 67}, "permittivity_at_633_nm": {"ε1": -11, "ε2": 16}, "interband_ε2": {"0.5 eV": 103, "0.75 eV": 62, "1 eV": 38, "1.25 eV": 30, "1.5 eV": 24, "2 eV": 15, "3 eV": 8.2, "5 eV": 5.0}, "plasmonic_quality_−ε1/ε2_at_633_nm": 0.68, "colour_CIELAB": {"L*": 84, "a*": 0, "b*": 8, "C*": 8}, "sunlight_absorbed_by_an_opaque_piece_percent": 33, "daylight_through_a_10_nm_film_percent": 31, "width_of_hyperbolic_range_eV": 0.0, "absorption_of_a_small_sphere_in_water_um2_per_um3": {"400 to 700 nm": 24, "700 to 1350 nm": 4.4}, "mean_interband_ε2_from_800_to_2500_nm": 48}, "ground_state": {"method": "r²SCAN", "program": "dft", "energy_above_hull_meV_per_atom": 30, "magnetic_order": "none"}, "notes_on_the_results": {"notes": ["The free electrons' plasma energy is 4.37 eV (4.7 across c and 3.7 along c). The plasmon is given for light polarised across c, where the crystal conducts best. That polarisation's ε₁ first rises through zero at 5.69 eV, but with an ε₂ of 4.1 that is too damped to count as a plasmon. With such a loss a zero counts only if its width is under a fifth of its energy, and this one's width is 2.33 eV. The lowest zero that is sharp, or has little loss, is the plasmon at 13.50 eV.", "For light polarised across c, the ε₂ of the transitions between bands is already over 1 at 0.3 eV, the lowest energy that is looked at, so no onset is given. A clear window, in which it stays under 1 just above the plasmon, is looked for only where the plasmon lies under 5 eV.", "At 633 nm, depending on the polarisation, it reflects 66% across c and 70% along c, a contrast of 4 points.", "The absorption of a small sphere of it in water has no strong, clear peak between 0.5 and 5 eV, but rises to 78 μm² per μm³ by 5 eV. The sphere's plasmon needs ε₁ near −3.5 and a small ε₂.", "From 6.02 eV to 6.66 eV, ε₁ is negative for one polarisation and positive for another, and that is the widest of several such stretches. But to count as hyperbolic it has to be larger in size than ε₂ in both, and no such range is 0.05 eV wide. Within that stretch it comes nearest at 6.48 eV, where ε is 0.18 + 4.5i across c and −1.0 + 4.2i along c."]}, "run_times": {"this_property": ["r²SCAN single point with independent-particle optics (10 atoms, 384 k-points, 192-point k-mesh for the optics, 156 bands, k·p interpolation between the k-points): 1.9 min on 4 vCPUs (AMD EPYC)."]}}